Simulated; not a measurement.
{"formula": "Tl2AgRuCl6", "space_group": "C2/m", "property": "Mössbauer parameters", "of": {"nucleus": "99Ru"}, "method": {"name": "r²SCAN+rVV10", "program": "dft", "known_error": "In our tests its isomer shifts missed 11 measured ones by 0.06 mm/s on average, of a range of 1.9."}, "notes": ["The parameters are for atoms at rest. Velocities are for the γ ray of 89.4 keV. The coupling is eQVzz, for the excited level's tabulated quadrupole moment Q of +231 mb (Stone, IAEA, INDC(NDS)-0833, 2021). A site's number counts its element's sites in the structure's order.", "The hyperfine field rests on the calculated magnetic order, leaves out its orbital and dipolar parts, which can be as large, and isn't given as a value. In our tests on two oxides, with parallel spins, it was 0.9 and 2.9 times the measured one.", "The isomer shift is against Ru metal, from the density at the nucleus by a straight line that is fitted to the measured shifts of 11 sites. Four of those are complex ions, which we calculated in salts of our own choice. We haven't compared this nucleus's calculated couplings with measured ones.", "Spin–orbit coupling is left out, which can move the gradients at and beside Tl. In our tests it moved some heavy elements' by next to nothing, and Bi's in Bi₂Se₃ by over half.", "The gradients are those of the magnetic state, whose order, uneven filling of the orbitals or slight distortion can give a site a gradient or an asymmetry that the structure's symmetry forbids.", "The gradient at Ru depends on how its open d shell is filled, which spin–orbit coupling, left out here, can change. In our tests on four salts of Fe with nearly degenerate d orbitals, the splittings were mostly 1.6 to 3 times too large.", "The remaining notes are on the crystal's structure and ground state.", "Without a U, the gap in r²SCAN+rVV10 of a compound with moments on an open d shell can be several times too narrow.", "The magnetic orders were compared without spin–orbit coupling, which is strong on Ru, and can change which is lowest.", "r²SCAN+rVV10 can choose the wrong magnetic order, or give one to a crystal that really has none."], "caution": "The crystal's structure or ground state is in some doubt; see the notes after the results.", "structure": {"cell": {"a": 11.809, "b": 6.873, "c": 12.86, "beta": 108.43}, "sites": [["Tl", "4i", 0.1326, 0, 0.4025], ["Tl", "4i", 0.3056, 0, 0.8639], ["Ag", "4i", 0.4077, 0, 0.2255], ["Ru", "2a", 0, 0, 0], ["Ru", "2d", 0, 0.5, 0.5], ["Cl", "4i", 0.165, 0, 0.1618], ["Cl", "4i", 0.3789, 0, 0.6177], ["Cl", "8j", 0.0946, 0.2396, 0.9236], ["Cl", "8j", 0.1204, 0.2566, 0.6118]], "relaxed_in": "r²SCAN+rVV10", "starting_structure": "a calculated one from the Alexandria database"}, "values": {"sites": {"Ru1": {"isomer_shift_mm_per_s": -0.67, "quadrupole_coupling_mm_per_s": -1.35, "Vzz_1e21_V_per_m2": -17.4, "asymmetry": 0.08, "Vzz_axis": "at 90° to its shortest bond (to Cl)", "contact_hyperfine_field_T": null}, "Ru2": {"isomer_shift_mm_per_s": -0.65, "quadrupole_coupling_mm_per_s": -1.27, "Vzz_1e21_V_per_m2": -16.4, "asymmetry": 0.69, "Vzz_axis": "at 74° to its shortest bond (to Cl)", "contact_hyperfine_field_T": null}}, "mean_isomer_shift_mm_per_s": -0.66}, "ground_state": {"method": "r²SCAN+rVV10", "program": "dft", "energy_above_hull_meV_per_atom": 18, "magnetic_order": "antiferromagnetic"}, "notes_on_the_results": {"notes": ["At Ru1 the calculation gives a contact hyperfine field of size 19.2 T.", "At Ru2 the calculation gives a contact hyperfine field of size 18.3 T.", "By Löwdin's projections, Ru1's d orbitals hold 6.81 electrons, and dxy + dx²−y² − (dxz + dyz)/2 − dz² is −0.54, with z along the axis of Vzz; Ru2's d orbitals hold 6.82 electrons, and dxy + dx²−y² − (dxz + dyz)/2 − dz² is −0.54, with z along the axis of Vzz. These counts move charge from anions to cations, so they compare only between sites with like neighbours, and to about 0.03 electron. A positive imbalance makes Vzz more positive, but uneven p orbitals, which aren't counted, often outweigh it.", "The remaining notes are on the crystal's structure and ground state.", "The crystal's relaxation began in space group R-3m with 20 atoms in the primitive cell, and didn't keep that symmetry.", "The ground state's band edges weren't searched for again with spin–orbit coupling, so its gap with that may be too wide."]}, "run_times": {"this_property": ["r²SCAN+rVV10 single point with electric field gradients (40 atoms, 48 k-points, spin-polarised): 1.8 min on 16 vCPUs (Intel Xeon).", "r²SCAN+rVV10 single point (40 atoms, 48 k-points, spin-polarised): 3.7 min on 16 vCPUs (Intel Xeon).", "Together these used 87 vCPU-minutes."]}}